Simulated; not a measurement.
{"formula": "Na3LiH4", "space_group": "Cmmm", "property": "electric field gradients and quadrupole couplings", "method": {"name": "r²SCAN", "program": "dft", "known_error": "In our tests on 74 crystals, 83 quadrupole couplings of various elements lay typically 10% from the measured ones, and within 25% four times in five, though small ones can be far off."}, "notes": ["The gradients are for atoms at rest. Vzz is the tensor's principal value of largest size. A coupling is the size of eQVzz/h, for the isotope's tabulated quadrupole moment Q (Stone, IAEA, INDC(NDS)-0833, 2021). A site's number counts its element's sites in the structure's order.", "Our tests had no ²H.", "The remaining notes are on the crystal's structure and ground state.", "The gap in r²SCAN is typically 20 to 30% too narrow, by our tests."], "caution": "Some of these results are doubtful; see the notes after them.", "values": {"sites": {"Na1": {"Vzz_1e21_V_per_m2": -0.27, "asymmetry": 0.61, "Vzz_axis": "along a", "isotope": "23Na", "quadrupole_coupling_size_MHz": 0.682, "highest_NQR_line_MHz": 0.361}, "Na2": {"Vzz_1e21_V_per_m2": -0.39, "asymmetry": 0.96, "Vzz_axis": "at 41° to the line to its nearest atom, an H", "isotope": "23Na", "quadrupole_coupling_size_MHz": 0.969, "highest_NQR_line_MHz": 0.554}, "Li": {"Vzz_1e21_V_per_m2": 0.036, "asymmetry": 0.15, "isotope": "7Li", "quadrupole_coupling_size_MHz": 0.035, "highest_NQR_line_MHz": 0.018}, "H1": {"Vzz_1e21_V_per_m2": 0.045, "asymmetry": 0.0, "isotope": "2H", "quadrupole_coupling_size_MHz": 0.0031, "highest_NQR_line_MHz": 0.0024}, "H2": {"Vzz_1e21_V_per_m2": -0.038, "asymmetry": 0.01, "isotope": "2H", "quadrupole_coupling_size_MHz": 0.0026, "highest_NQR_line_MHz": 0.002}}}, "structure": {"cell": {"a": 6.557, "b": 9.249, "c": 3.278}, "sites": [["Na", "2a", 0, 0, 0], ["Na", "4f", 0.25, 0.25, 0.5], ["Li", "2b", 0.5, 0, 0], ["H", "4h", 0.2661, 0, 0.5], ["H", "4i", 0, 0.26, 0]], "relaxed_in": "r²SCAN", "starting_structure": "a calculated one from the Alexandria database"}, "ground_state": {"method": "r²SCAN", "program": "dft", "energy_above_hull_meV_per_atom": 34, "magnetic_order": "none"}, "notes_on_the_results": {"notes": ["Where the asymmetry is near 1, Vzz's sign and axis say little."]}, "run_times": {"this_property": ["r²SCAN single point with electric field gradients (8 atoms, 384 k-points): 5 s on 4 vCPUs (Intel Xeon)."]}}